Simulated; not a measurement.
{"title": "On bare wurtzite ZnO(10-10), TaF₅ converts the oxide: one Zn atom leaves with F ligands, and the rest of the reagent stays", "sort": "conversion", "process": "A model of a step in thermal atomic layer etching. Materials and reagents are varied systematically, so this pair needn't be a known or workable etch.", "surface": "bare wurtzite ZnO(10-10). The reacting atom is one of the top Zn atoms, chosen for its low coordination. It starts with 3 O as neighbours.", "notation": "Each energy is that of its equation's right side less the left, so it's negative where energy is released. What isn't in square brackets is a gas.", "series": [{"series": "On oxides, TaF₅ converts the oxide: a metal atom leaves with F ligands, and the rest of the reagent stays", "what_changes": "the surface", "here": "bare wurtzite ZnO(10-10)"}, {"series": "On bare wurtzite ZnO(10-10), a reagent converts the oxide: one Zn atom leaves with F ligands, and the rest of the reagent stays", "what_changes": "the reagent", "here": "TaF₅"}], "method": {"slab": "The slab was cut from the bulk crystal, with 4 bilayers, of which the lowest 2 are held. Its back is bare and relaxed. For this record DFT relaxed all but the 64 held atoms of the slab's 128 (Zn₆₄O₆₄), in a periodic cell of 12.23 by 12.23 Å at 116° (1.34 nm²) that is 30 Å high.", "dft": "Plane-wave PAW DFT in our DFT code, with a cutoff of 570 eV (around which the plane waves fade out), the Γ point alone, Gaussian smearing of 0.02 eV and a dipole correction. Each gas is one molecule in a box, at the same cutoff. Structures were converged on r²SCAN+rVV10's own forces, to 0.03 eV/Å unless a doubt says otherwise, by our optimiser, in which a learned potential only chooses the next point. Each energy is then a single point with a search for lower electronic states, magnetic ones included. The values in HSE06-D3(BJ), rev-vdW-DF2, RPBE and ωB97M-V are such single points on r²SCAN+rVV10's structures, and not those methods' own minima or saddles. RPBE has no dispersion term, so can put a state that dispersion binds, as it does a large adsorbed molecule, far too high.", "search": "Each changed surface was searched with the potential PET-MAD-S 1.6, learned from r²SCAN without spin, with D3(BJ) added, in 432 relaxations from random starts, short hot dynamics, ligands placed anew and hops of anions. Only forms in which every ligand is whole and bonded to some metal atom or the new centre, and no other metal atom has moved by over 1.6 Å, were counted. Those counts include a deeper search, from new starts and with more moves of anions, for the surface with 1 Ta in place of its Zn atom, and 3 F adsorbed. Molecules' shapes and spins were searched with the learned potential OrbMol-v2. DFT relaxed the lowest one or few of each, and its own lowest is given. A lower form may exist."}, "known_errors": ["This sort of step hasn't been checked against measurements on surfaces.", "A search with twice the effort and another seed led DFT to a form of one of the changed surfaces over 0.1 eV lower in 11 of 46 repeated cases (by up to 1.33 eV). Those repeats were made without any deeper search. On halides, slabs with 1.5 to 2.1 times the atoms changed 12 cases' energies by 0.076 eV on average (2.1% of their mean size), and by at most 0.22. VASP, on the same structures and where it found the same total moments, changed 26 cases' energies by 0.035 eV on average (1.3% of their mean size), and by at most 0.18. A finer k-mesh changed 24 cases' energies by 0.007 eV on average (0.2% of their mean size), and by at most 0.08.", "With two or more ligands on the atom, one search alone can miss a far lower form. ", "Molecules and crystals passed our check of the changes between like cases, against measured or tabulated enthalpies, which include the vibrations that these energies lack. r²SCAN+rVV10's mean errors, with their shares of the enthalpies' mean size, were 0.17 eV (5%) for 19 sublimations of halides, 0.10 eV (9%) for 13 gaseous dimers and adducts, 0.31 eV (33%) for 9 gas reactions that each exchange two to four F for Cl (half of it from InF₃ alone) and 0.33 eV (35%) for 4 reactions that form gaseous acetylacetonates. In the first two groups its values mostly lie above the enthalpies. On r²SCAN+rVV10's structures the four shares were 4, 8, 50 and 52% in HSE06-D3(BJ); 11, 10, 39 and 46% in rev-vdW-DF2; 43, 42, 41 and 53% in RPBE; 4, 5, 35 and 24% in ωB97M-V.", "Energies are electronic ones, extrapolated to no smearing, with no zero-point, thermal or entropy terms and no spin–orbit coupling. They hold for this slab and coverage, and the slab's size wasn't varied for this case.", "These are differences between minima. No barrier was calculated, nor any decomposition of the ligands, and each gas is the one written molecule, though some would condense or form larger ones.", "A conversion counts from the free reagent and the bare surface, so it includes the binding of all that stays. The merely adsorbed reagent may lie far lower, so a negative value doesn't show that the oxide is etched."], "values": [{"quantity": "energy of the conversion", "definition": "[the starting surface] + TaF₅ → [the surface with 1 Ta in place of its Zn atom, and 3 F adsorbed] + ZnF₂", "eV": {"r²SCAN+rVV10": -0.35, "HSE06-D3(BJ)": -0.57, "rev-vdW-DF2": -0.27, "RPBE": -0.07, "ωB97M-V": -0.69}, "agreement": "The 4 methods with dispersion agree on the sign, and span 0.42 eV, or 120% of r²SCAN+rVV10's value. RPBE, without dispersion, has the same sign as r²SCAN+rVV10."}], "states": {"about": "All of these are r²SCAN+rVV10's, unless a key names another method. An atom's number is its place in the cell, and a bonded neighbour is any atom within about 1.3 times the sum of the covalent radii. A slab's gap and edges are those of the whole thin slab at its k-points, surface states and underside included, so they aren't the material's own. Where a molecule has no bound empty level, its LUMO is a state of its box. The dipole is the whole cell's, and is positive where its positive end is on top. Numbers differ from state to state. Positions are those of the reacting atom, its ligands and their bonded neighbours, or of the atoms around a vacancy, with the vacuum along +z.", "each": [{"state": "the starting surface", "formula": "Zn₆₄O₆₄", "bonded_neighbours_Å": {"Zn115": "O123 1.84, O107 1.91, O110 1.91"}, "bonds_that_tie_it_to_the_surface_Å": {"Zn115": [1.84, 1.91, 1.91]}, "bader_charges_e": {"Zn115": 1.25}, "gap_eV": {"r²SCAN+rVV10": 1.26, "HSE06-D3(BJ)": 2.55}, "band_edges_from_the_vacuum_eV": {"r²SCAN+rVV10": {"highest_filled": -5.91, "lowest_empty": -4.65}, "HSE06-D3(BJ)": {"highest_filled": -6.72, "lowest_empty": -4.17}}, "dipole_e_Å": -0.02, "positions_Å": "O107 -3.77 9.94 14.35; O110 -5.47 7.20 14.35; Zn115 -3.92 8.13 14.97; O123 -2.39 7.18 15.32"}, {"state": "TaF₅", "formula": "TaF₅", "bonded_neighbours_Å": {"Ta1": "F2 1.84, F5 1.84, F3 1.84, F6 1.88, F4 1.88"}, "bader_charges_e": {"Ta1": 3.21, "F6": -0.66}}, {"state": "the surface with 1 Ta in place of its Zn atom, and 3 F adsorbed", "formula": "TaZn₆₃O₆₄F₃", "other_starts_relaxed_by_dft_lie_higher_by_eV": [0.01, 0.22, 0.24], "bonded_neighbours_Å": {"Ta128": "F129 1.89, F131 1.99, O122 1.93, O127 1.96, O107 2.03, O110 2.05"}, "bonds_that_tie_it_to_the_surface_Å": {"Ta128": [1.93, 1.96, 2.03, 2.05]}, "ligands'_bonds_to_metal_atoms_Å": ["F: F129–Ta128 1.89", "F: F130–Zn113 2.08, F130–Zn119 1.90", "F: F131–Zn115 2.16, F131–Ta128 1.99"], "bader_charges_e": {"Ta128": 3.09, "F129": -0.69, "F130": -0.74, "F131": -0.73, "sum over the ligands": -2.16}, "gap_eV": {"r²SCAN+rVV10": 1.32, "HSE06-D3(BJ)": 2.61}, "band_edges_from_the_vacuum_eV": {"r²SCAN+rVV10": {"highest_filled": -6.51, "lowest_empty": -5.19}, "HSE06-D3(BJ)": {"highest_filled": -7.37, "lowest_empty": -4.76}}, "dipole_e_Å": -0.45, "positions_Å": "O107 -3.72 9.94 14.23; O110 -5.44 7.19 14.35; Zn113 -6.87 13.52 15.32; Zn115 -2.29 10.86 15.24; Zn119 -9.11 11.54 15.42; O122 -2.81 7.45 15.03; O127 -6.05 9.50 15.32; Ta128 -4.37 8.49 15.50; F129 -4.86 7.53 17.05; F130 -8.00 12.43 16.68; F131 -3.43 9.76 16.72"}, {"state": "ZnF₂", "formula": "ZnF₂", "bonded_neighbours_Å": {"Zn1": "F3 1.71, F2 1.71"}, "bader_charges_e": {"Zn1": 1.36, "F2": -0.68, "F3": -0.68}, "homo_lumo_gap_eV": {"r²SCAN+rVV10": 6.46, "HSE06-D3(BJ)": 7.92}, "positions_Å": "Zn1 8.00 8.00 8.00; F2 8.52 7.80 6.38; F3 7.49 8.20 9.62"}]}, "run_times": ["r²SCAN+rVV10 relaxation in our DFT code, with the learned potential PET-MAD choosing the steps, 5 runs (128 to 131 atoms): 30 to 131 s each on 16 vCPUs (AMD EPYC, Intel Xeon).", "r²SCAN+rVV10 single point in our DFT code, with a search for lower electronic states, 5 runs (128 to 131 atoms): 71 to 187 s each on 16 vCPUs (AMD EPYC, Intel Xeon).", "search for low forms with the learned potential PET-MAD and D3(BJ), 3 runs (129 to 131 atoms): 924 to 2,154 s each on 16 vCPUs (AMD EPYC, Intel Xeon).", "search for low forms with the learned potential PET-MAD and D3(BJ), 2 runs (128 to 129 atoms): 1,570 to 2,413 s each on 32 vCPUs (AMD EPYC).", "rev-vdW-DF2 single point in our DFT code, with a search for lower electronic states, 2 runs (128 to 131 atoms): 40 to 98 s each on 16 vCPUs (AMD EPYC, Intel Xeon).", "RPBE single point in our DFT code, with a search for lower electronic states, 2 runs (128 to 131 atoms): 31 to 87 s each on 16 vCPUs (AMD EPYC, Intel Xeon).", "HSE06-D3(BJ) single point in our DFT code, with a search for lower electronic states (128 atoms): 13 s on one H200.", "ωB97M-V single point in our DFT code, with a search for lower electronic states (128 atoms): 30 s on one H100.", "search for a molecule's low forms with the learned potential OrbMol-v2, 2 runs (3 to 6 atoms): 10 to 13 s each on 8 vCPUs (AMD EPYC).", "r²SCAN+rVV10 relaxation of a molecule in our DFT code, with the learned potential OrbMol-v2 choosing the steps, 2 runs (3 to 6 atoms): 16 to 56 s each on 16 vCPUs (AMD EPYC, Intel Xeon).", "r²SCAN+rVV10 single point of a molecule in our DFT code, with a search for lower electronic states, 2 runs (3 to 6 atoms): 30 to 120 s each on 8 vCPUs (AMD EPYC, Intel Xeon).", "rev-vdW-DF2 single point of a molecule in our DFT code, with a search for lower electronic states, 2 runs (3 to 6 atoms): 16 to 22 s each on 8 vCPUs (AMD EPYC).", "RPBE single point of a molecule in our DFT code, with a search for lower electronic states, 2 runs (3 to 6 atoms): 10 to 13 s each on 8 vCPUs (AMD EPYC).", "HSE06-D3(BJ) single point of a molecule in our DFT code, with a search for lower electronic states (6 atoms): 132 s on 16 vCPUs (Intel Xeon).", "ωB97M-V single point of a molecule in our DFT code, with a search for lower electronic states (6 atoms): 57 s on 16 vCPUs (AMD EPYC).", "HSE06-D3(BJ) single point in our DFT code, with a search for lower electronic states (131 atoms): 1,038 s on 16 vCPUs (Intel Xeon).", "ωB97M-V single point in our DFT code, with a search for lower electronic states (131 atoms): 2,175 s on 16 vCPUs (Intel Xeon).", "HSE06-D3(BJ) single point of a molecule in our DFT code, with a search for lower electronic states (3 atoms): 22 s on 8 vCPUs (AMD EPYC).", "ωB97M-V single point of a molecule in our DFT code, with a search for lower electronic states (3 atoms): 60 s on 8 vCPUs (AMD EPYC)."]}